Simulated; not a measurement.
{"formula": "SrPd2Sn", "space_group": "R-3m", "property": "plasma frequency and Fermi velocity", "method": {"name": "r²SCAN", "program": "The DFT code and BoltzTraP2 26.3.1", "known_error": "In our tests on 28 metals, its plasma frequencies missed the measured ones by 13% in the median and were mostly too high, most of all in the magnets Fe and FeSn, at 1.7 and 2.6 times the measured."}, "notes": ["BoltzTraP2 interpolated the bands from 550 irreducible k-points. The sums over the Fermi surface are at 300 K, without spin–orbit coupling. The plasma frequency is Drude's, unscreened. All electrons are taken to have one mean free path λ, which isn't calculated. Correlations that make electrons heavier are left out."], "caution": "The crystal's structure or ground state is in some doubt; see the notes after the results.", "structure": {"cell": {"a": 4.605, "c": 15.717}, "sites": [["Sr", "3a", 0, 0, 0], ["Pd", "6c", 0, 0, 0.1972], ["Sn", "3b", 0, 0, 0.5]], "relaxed_in": "r²SCAN", "starting_structure": "a calculated one from the Alexandria database"}, "values": {"plasma_frequency_eV": 6.02, "rms_fermi_velocity_1e5_m_per_s": 8.33, "resistivity_times_mean_free_path_1e-16_ohm_m2": 12.0, "lowest_plasma_frequency_eV": 2.9, "highest_plasma_frequency_eV": 7.08, "resistivity_times_mean_free_path_along_best_axis_1e-16_ohm_m2": 8.9, "resistivity_times_mean_free_path_along_worst_axis_1e-16_ohm_m2": 39.5}, "ground_state": {"method": "r²SCAN", "program": "dft", "energy_above_hull_meV_per_atom": 11, "magnetic_order": "none"}, "notes_on_the_results": {"notes": ["The plasma frequency is 7.08 eV in the ab plane and 2.90 along c, with a root mean square of 6.02. On their own k-mesh, these sums have 0.48 states per eV and atom at the Fermi level.", "The resistivity times λ is 8.90 × 10⁻¹⁶ Ω m² in the ab plane and 39.5 along c, with a harmonic mean of 12.0.", "The remaining notes are on the crystal's structure and ground state.", "The crystal lies 11 meV per atom above another structure of this formula, one from Alexandria in space group Pnma."]}, "run_times": {"this_property": ["r²SCAN single point with band energies, 4 runs (4 atoms, 675 k-points): from 10 s (bands at 80 k-points) to 22 s (bands at 320 k-points) on 4 vCPUs (AMD EPYC), summing to 65 s.", "r²SCAN single point with band energies (4 atoms, 675 k-points, bands at 550 k-points): 8 s on 16 vCPUs (AMD EPYC).", "BoltzTraP2, band interpolation and Boltzmann transport, 3 runs (4 atoms, 4 bands): from 11 s (550 irreducible k-points) to 12 s (208 irreducible k-points) on 4 vCPUs (AMD EPYC), summing to 35 s.", "Together these used 8.8 vCPU-minutes."]}}